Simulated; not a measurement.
{"formula": "SrMnZnP", "space_group": "P4/nmm", "property": "magnetic moments under pressure", "method": {"name": "r²SCAN+rVV10, from cells of slightly less and more volume with the shape and atoms relaxed, at 0 K", "program": "dft", "known_error": "In our tests of r²SCAN on three strongly magnetic metals, the net moment's fall with pressure was within 12% of the measured one in two of them, but three times too small in YFe₂, and in 29 crystals whose d ln m/d ln V was 1 or more, another meta-GGA found no magnetic order in half, and typically differed by a factor of two in the rest."}, "notes": ["The remaining notes are on the crystal's structure and ground state.", "r²SCAN+rVV10 can give a metal moments that are too large, or that the real one lacks, and can choose the wrong order."], "structure": {"origin_choice": 2, "cell": {"a": 3.882, "c": 11.562}, "sites": [["Sr", "2c", 0.25, 0.25, 0.2577], ["Mn", "2a", 0.75, 0.25, 0], ["Zn", "2b", 0.75, 0.25, 0.5], ["P", "2c", 0.25, 0.25, 0.8756]], "relaxed_in": "r²SCAN+rVV10", "starting_structure": "a calculated one from the Alexandria database"}, "values": {"log_moment_slope_with_log_volume": 0.56, "hydrostatic_bulk_modulus_GPa": 47.5}, "ground_state": {"method": "r²SCAN+rVV10", "program": "dft", "energy_above_hull_meV_per_atom": 141, "magnetic_order": "antiferromagnetic"}, "notes_on_the_results": {"notes": ["With 2% less and more volume (steps of 0.02 in ln V), and the shape and atoms relaxed, in the same magnetic order, the pressure changes by +0.99 and −0.91 GPa, which is a bulk modulus of 47.5 GPa. Each 1% of volume changes a by 0.32% and c by 0.36%.", "The integral of the spin density's size, which is 1.01 μB per atom, changes by −1.13% when squeezed and by +1.09% when stretched, so d ln m/d ln V is 0.56."]}, "run_times": {"this_property": ["r²SCAN+rVV10 relaxation in a fixed cell, 5 runs (8 atoms, 486 k-points, spin-polarised): from 13 s (2 steps) to 45 s (3 steps) on 16 vCPUs, summing to 2.3 min."]}}